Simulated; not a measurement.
{"formula": "Sn", "space_group": "Fd-3m", "property": "the elastic constants, and the bulk, shear and Young's moduli", "method": {"name": "small strains, starting from the crystal as relaxed in revPBE", "program": "our DFT code", "run_in": "revPBE", "as_run": ["Our DFT code strained the relaxed crystal, in revPBE."], "in_general": "The cell is strained slightly along each independent direction, its atoms are relaxed, and the elastic constants are read from the stresses, in the ground state's own method and magnetic order. The moduli are Hill's means for a dense polycrystal at 0 K. They say how a perfect crystal gives at first, and nothing of when it yields or breaks. Our DFT code, VASP or ABINIT gives the forces and stresses, and our own scripts fit the constants to them. Outside our DFT code they also relax the atoms, and they correct VASP's stress for its cutoff."}, "notes": ["Our DFT code strained the relaxed crystal, in revPBE."], "structure": {"origin_choice": 2, "cell": {"a": 6.71}, "sites": [["Sn", "8a", 0.125, 0.125, 0.125]], "relaxed_in": "revPBE", "starting_structure": "a measured one from the Crystallography Open Database"}, "values": {"bulk_modulus_in_GPa": 33, "shear_modulus_in_GPa": 20, "Young's_modulus_in_GPa": 50}, "notes_on_the_results": {"notes": ["Elastic constants in GPa (atoms relaxed under strains of about 2%): C₁₁ = 52.2, C₁₂ = 23.5, C₄₄ = 25.5.", "A polycrystal, by Hill's mean: bulk modulus 33.0 GPa, shear modulus 20.3 GPa, Young's modulus 50.4 GPa, Poisson's ratio 0.25."]}, "run_times": {"this_calculation": ["Our DFT code, revPBE relaxation in a fixed cell for the elastic constants, 2 runs (2 atoms, 17×17×17 k-mesh, 3 steps): 9 to 10 s each on 16 vCPUs (Intel Xeon)."]}}